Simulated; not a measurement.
{"formula": "ThS2", "space_group": "Pnma", "property": "relaxed structure and ground state", "method": {"name": "vdW-DF3-opt2", "program": "VASP 6.6.1", "in_general": "The crystal is relaxed with density functional theory in VASP, a plane-wave PAW code, using vdW-DF3-opt2, a nonlocal van der Waals functional, with spin. DFT starts from a learned potential's guess (PET-MAD or PET-OMat) where that lies near the starting structure, and from the starting structure too where the guess goes far. A few collinear magnetic orders are tried wherever a moment survives, and the relaxation keeps the starting symmetry unless such an order lowers it. All this is at 0 K, for perfectly ordered crystals, without zero-point energy, spin–orbit coupling or a Hubbard U. VASP gives the energies, forces and stresses, and our own optimiser moves the atoms and the cell, with the stress corrected for the finite cutoff."}, "notes": ["Thorium has no stable isotope, so this crystal is radioactive."], "values": {"volume_Å3_per_atom": 22.14, "density_g_per_cm3": 7.4, "formation_energy_eV_per_atom": -2.143, "band_gap_eV": 0.86, "least_direct_gap_eV": 0.86, "magnetic_order": "none"}, "structure": {"cell": {"a": 7.247, "b": 4.251, "c": 8.626}, "sites": [["Th", "4c", 0.2486, 0.25, 0.1207], ["S", "4c", 0.3598, 0.25, 0.4308], ["S", "4c", 0.4706, 0.25, 0.8333]], "relaxed_in": "vdW-DF3-opt2", "starting_structure": "a measured one from the Crystallography Open Database", "before_relaxation": {"space_group": "Pnma", "cell": {"a": 7.267, "b": 4.273, "c": 8.615}, "sites": [["Th", "4c", 0.2474, 0.25, 0.1198], ["S", "4c", 0.3597, 0.25, 0.4302], ["S", "4c", 0.4703, 0.25, 0.8338]]}}, "measured": ["Measured at an unlisted temperature: a = 7.267 Å, b = 4.273 Å and c = 8.615 Å (Zeitschrift für Naturforschung A 39, 778, 1984; COD 7222862). The relaxed volume is 0.7% smaller. In the measured cell, the relaxed fractional coordinates put every atom within 0.02 Å of its measured place."], "notes_on_the_results": {"notes": ["Relaxed ThS₂: space group Pnma, 12 atoms in the primitive cell, 22.14 Å³ per atom, 7.40 g/cm³", "Neighbours: Th has 9 S at 2.79 to 3.23 Å. S1 has 4 Th (1 at 2.79, 2 at 2.80 and 1 at 2.85 Å). S2 has 5 Th (1 at 2.95, 2 at 2.97 and 2 at 3.23 Å).", "Formation energy: −2.143 eV per atom, from fcc Th (space group Fm-3m) and orthorhombic S₈ (space group Fddd).", "Magnetism: no moments survive from a start with parallel spins.", "Band gap (vdW-DF3-opt2): 0.86 eV, direct, at Γ."]}, "run_times": {"this_calculation": ["VASP, vdW-DF3-opt2 single point, 3 runs (12 atoms): from 72 s (24 k-points, spin-polarised, light settings) to 4.4 min (96 k-points) on 16 vCPUs (AMD EPYC), summing to 9.1 min.", "The learned potential PET-OMat, finite-difference Hessian to precondition DFT's relaxation (12 atoms): 15 s on 4 vCPUs (AMD EPYC).", "VASP, vdW-DF3-opt2 relaxation (12 atoms, 40 k-points, 4 steps): 3.1 min on 16 vCPUs (AMD EPYC).", "VASP, vdW-DF3-opt2 single point with band energies (12 atoms, 72 k-points, bands at 118 k-points): 5.9 min on 16 vCPUs (AMD EPYC).", "Together these used 4.8 vCPU-hours."]}}